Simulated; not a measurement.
{"formula": "FeNi2Al3", "space_group": "P4/mmm", "property": "orbital make-up of the electronic states", "method": {"name": "r²SCAN, with Löwdin's projections of the states", "program": "our DFT code", "known_error": "In our tests on 61 crystals, our DFT code and VASP agreed within 0.05 eV on a centre and 1 point on a share nine times in ten, but another choice of orbitals often changes a share by 10 to 60% of itself, and typically moves a centre by 0.1 eV, or by 0.3 for an early metal's d and 0.7 for a metal's p."}, "notes": ["Our DFT code projects the states on free atoms' orbitals, made orthogonal by Löwdin's method, and our own script averages over energy, so counts and shares are approximate.", "A shell's centre is the mean energy of the middle 80% of its filled states, over all its element's atoms, and its marks are the means around their 10% and 90% points. Its count includes its share of the bonds, so a formally empty shell has one too.", "Energies are from the Fermi level, and states are counted down to −12 eV, or −17 for Al 3p. A shell may have gaps between its marks, so its centre is a mean and needn't be a level. Weight in a distant band can pull a mark far out, and the centre too.", "Densities of states are of both spins, and are converged to about 5%, except beside narrow peaks and in dips. Those at the Fermi level are averaged over about 0.1 eV, so beside a steep edge they take in its tail.", "The rest of the states lies in shells that aren't named, such as most elements' outer s, or in no orbital, as between the atoms. Most metals' empty p shells aren't projected on, so their neighbours' counts and shares take in part of that weight.", "The remaining notes are on the crystal's structure and ground state.", "r²SCAN puts the magnetic metals Cr, Fe and Co too low in energy beside many of their compounds, so one that has been made can seem unstable, most of all where that element is among its competing phases.", "r²SCAN can give a metal moments that are too large, or that the real one lacks, and can choose the wrong order."], "structure": {"cell": {"a": 2.891, "c": 8.471}, "sites": [["Fe", "1a", 0, 0, 0], ["Ni", "2g", 0, 0, 0.337], ["Al", "1d", 0.5, 0.5, 0.5], ["Al", "2h", 0.5, 0.5, 0.1628]], "relaxed_in": "r²SCAN", "starting_structure": "a calculated one from the Alexandria database"}, "values": {"filled_shells": {"Fe 3d": {"electrons_per_atom": 7.1, "centre_eV": -1.56, "lower_mark_eV": -3.8, "upper_mark_eV": -0.4}, "Ni 3d": {"electrons_per_atom": 9.0, "centre_eV": -2.43, "lower_mark_eV": -4.1, "upper_mark_eV": -1.2}, "Al 3p": {"electrons_per_atom": 2.4, "centre_eV": -4.35, "lower_mark_eV": -8.3, "upper_mark_eV": -1.2}}, "states_at_the_fermi_level_per_eV_per_atom": 0.38, "mean_states_per_eV_per_atom_in_ranges_from_the_fermi_level": {"−1.5 to 0 eV": 0.78, "−0.3 to 0 eV": 0.54, "0 to 0.3 eV": 0.35, "0 to 1.5 eV": 0.3}, "shares_at_the_fermi_level_percent": {"Fe 3d": 35, "Ni 3d": 31, "Al 3p": 23, "the rest": 11}, "states_at_the_fermi_level_per_eV_per_atom_of_its_element": {"Fe 3d": 0.8, "Ni 3d": 0.36, "Al 3p": 0.17}}, "ground_state": {"method": "r²SCAN", "program": "our DFT code", "energy_above_hull_meV_per_atom": 36, "magnetic_order": "antiferromagnetic"}, "notes_on_the_results": {"notes": ["Within 1.5 eV of the Fermi level the density of states, per eV and atom and averaged over about 0.1 eV, is highest (1.13) at −0.70 eV. Within 1.5 eV of the Fermi level it is lowest (0.20) at +1.10 eV."]}, "run_times": {"this_property": ["Our DFT code, r²SCAN single point with density of states (12 atoms, 405 k-points, 2,048-point k-mesh for the density of states, spin-polarised): 27 s on 16 vCPUs (AMD EPYC)."]}}